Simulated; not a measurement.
{"formula": "HfCrAl5", "space_group": "P4/mmm", "property": "optical response and colour of a metal", "method": {"name": "r²SCAN", "program": "dft", "known_error": "In our tests on 21 metals, its reflectance near 633 nm missed the measured one by 4 percentage points in the median, but by 19 to 28 in copper, TiN and AuAl₂, and in an earlier test by 38 in VN."}, "notes": ["The spectrum is that of independent particles, without local fields or spin–orbit coupling. The free electrons' damping isn't calculated, but taken as 0.1 eV. The transitions between bands are smeared by 0.1 eV, and their lifetimes, which would smooth peaks and dips, are left out.", "A reflectance is a flat surface's at normal incidence, and the colour is that of its mirror reflection in daylight. They and ε are means over polarisations. The film is free-standing and has that mean ε, and the sunlight is AM1.5G. The sphere is far smaller than the wavelength, and a value for a range is a mean over photon energy.", "These are the figures of the magnetic order that is given, and can change much with that order. The plasma energy and colour can be far off if the moments are false.", "The lowest plasmon is taken as the first energy at which ε₁ rises through zero with an ε₂ under 2, or under 5 if that zero is sharp. The strongest peak of energy loss can lie far higher. Over 8 eV ε₁ often grazes zero, so the plasmon can be many eV wide, and another zero could have counted. Its energy hasn't been tested against measurement.", "The remaining notes are on the crystal's structure and ground state.", "r²SCAN puts the magnetic metals Cr, Fe and Co too low in energy beside many of their compounds, so one that has been made can seem unstable, most of all where that element is among its competing phases.", "r²SCAN can give a metal moments that are too large, or that the real one lacks, and can choose the wrong order."], "structure": {"cell": {"a": 4.193, "c": 6.779}, "sites": [["Hf", "1a", 0, 0, 0], ["Cr", "1b", 0, 0, 0.5], ["Al", "1c", 0.5, 0.5, 0], ["Al", "4i", 0, 0.5, 0.2931]], "relaxed_in": "r²SCAN", "starting_structure": "a guess, made by putting other elements into a known structure and scaling its cell"}, "values": {"unscreened_plasma_energy_of_free_electrons_eV": 5.25, "least_unscreened_plasma_energy_over_polarisations_eV": 5.01, "polarisation_of_plasmon_and_onset": "along c", "lowest_plasmon_eV": 16.78, "interband_onset_eV": null, "reflectance_percent": {"450 nm": 48, "550 nm": 48, "633 nm": 49, "650 nm": 49}, "permittivity_at_633_nm": {"ε1": 3.2, "ε2": 18}, "interband_ε2": {"0.5 eV": 30, "0.75 eV": 25, "1 eV": 18, "1.25 eV": 17, "1.5 eV": 16, "2 eV": 17, "3 eV": 17, "5 eV": 11}, "colour_CIELAB": {"L*": 75, "a*": 1, "b*": 0, "C*": 1}, "sunlight_absorbed_by_an_opaque_piece_percent": 44, "daylight_through_a_10_nm_film_percent": 26, "width_of_hyperbolic_range_eV": 0.0, "absorption_of_a_small_sphere_in_water_um2_per_um3": {"400 to 700 nm": 13, "700 to 1350 nm": 7.1}, "mean_interband_ε2_from_800_to_2500_nm": 21}, "ground_state": {"method": "r²SCAN", "program": "dft", "energy_above_hull_meV_per_atom": 124, "magnetic_order": "ferromagnetic"}, "notes_on_the_results": {"notes": ["The free electrons' plasma energy is 5.25 eV (5.0 across c and 5.7 along c). The plasmon is given for light polarised along c, where the crystal conducts best. That polarisation's ε₁ first rises through zero at 1.78 eV, but with an ε₂ of 17 that is too damped to count as a plasmon. The lowest zero that is sharp, or has little loss, is the plasmon at 16.78 eV.", "For light polarised along c, the ε₂ of the transitions between bands is already over 1 at 0.3 eV, the lowest energy that is looked at, so no onset is given. A clear window, in which it stays under 1 just above the plasmon, is looked for only where the plasmon lies under 5 eV.", "The absorption of a small sphere of it in water has no strong, clear peak between 0.5 and 5 eV, but rises to 49 μm² per μm³ by 5 eV. The sphere's plasmon needs ε₁ near −3.5 and a small ε₂.", "From 1.35 eV to 1.77 eV, ε₁ is negative for one polarisation and positive for another, and that is the widest of several such stretches. But to count as hyperbolic it has to be larger in size than ε₂ in both, and no such range is 0.05 eV wide. Within that stretch it comes nearest at 1.50 eV, where ε is 3.4 + 17i across c and −3.2 + 16i along c."]}, "run_times": {"this_property": ["r²SCAN single point with independent-particle optics (7 atoms, 784 k-points, 196-point k-mesh for the optics, 76 bands, k·p interpolation between the k-points, spin-polarised): 89 s on 4 vCPUs (AMD EPYC)."]}}